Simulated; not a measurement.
{"formula": "NbV5Sb2", "space_group": "P-4m2", "property": "orbital make-up of the electronic states", "method": {"name": "r²SCAN, with Löwdin's projections of the states", "program": "our DFT code", "known_error": "In our tests on 61 crystals, our DFT code and VASP agreed within 0.05 eV on a centre and 1 point on a share nine times in ten, but another choice of orbitals often changes a share by 10 to 60% of itself, and typically moves a centre by 0.1 eV, or by 0.3 for an early metal's d and 0.7 for a metal's p."}, "notes": ["Our DFT code projects the states on free atoms' orbitals, made orthogonal by Löwdin's method, and our own script averages over energy, so counts and shares are approximate.", "A shell's centre is the mean energy of the middle 80% of its filled states, over all its element's atoms, and its marks are the means around their 10% and 90% points. Its count includes its share of the bonds, so a formally empty shell has one too.", "Energies are from the Fermi level, and states are counted down to −17 eV. A shell may have gaps between its marks, so its centre is a mean and needn't be a level. Weight in a distant band can pull a mark far out, and the centre too.", "Densities of states are of both spins, and are converged to about 5%, except beside narrow peaks and in dips. Those at the Fermi level are averaged over about 0.1 eV, so beside a steep edge they take in its tail.", "The rest of the states lies in shells that aren't named, such as most elements' outer s, or in no orbital, as between the atoms. Most metals' empty p shells aren't projected on, so their neighbours' counts and shares take in part of that weight.", "These states are calculated without spin–orbit coupling, which would split Sb 5p."], "values": {"filled_shells": {"Nb 4d": {"electrons_per_atom": 4.6, "centre_eV": -2.19, "lower_mark_eV": -5.4, "upper_mark_eV": -0.5}, "V 3d": {"electrons_per_atom": 4.1, "centre_eV": -1.43, "lower_mark_eV": -3.9, "upper_mark_eV": -0.3}, "Sb 5s": {"electrons_per_atom": 1.4, "centre_eV": -10.84, "lower_mark_eV": -11.4, "upper_mark_eV": -8.6}, "Sb 5p": {"electrons_per_atom": 3.6, "centre_eV": -4.42, "lower_mark_eV": -5.9, "upper_mark_eV": -2.3}}, "states_at_the_fermi_level_per_eV_per_atom": 0.4, "mean_states_per_eV_per_atom_in_ranges_from_the_fermi_level": {"−1.5 to 0 eV": 1.21, "−0.3 to 0 eV": 0.88, "0 to 0.3 eV": 0.36, "0 to 1.5 eV": 0.72}, "shares_at_the_fermi_level_percent": {"V 3d": 85, "Nb 4d": 9, "Sb 5p": 1, "the rest": 5}, "states_at_the_fermi_level_per_eV_per_atom_of_its_element": {"Nb 4d": 0.29, "V 3d": 0.55, "Sb 5s": 0.002, "Sb 5p": 0.016}}, "structure": {"cell": {"a": 4.969, "c": 5.001}, "sites": [["Nb", "1a", 0, 0, 0], ["V", "1d", 0, 0, 0.5], ["V", "4k", 0.2501, 0.5, 0.2405], ["Sb", "2g", 0, 0.5, 0.7342]], "relaxed_in": "r²SCAN", "starting_structure": "a calculated one from the Open Quantum Materials Database"}, "ground_state": {"method": "r²SCAN", "program": "our DFT code", "energy_above_hull_meV_per_atom": 35, "magnetic_order": "none"}, "notes_on_the_results": {"notes": ["Within 1.5 eV of the Fermi level the density of states, per eV and atom and averaged over about 0.1 eV, is highest (1.64) at −0.40 eV. It stays above half of that from −2.28 to −0.18 eV, which reaches beyond those 1.5 eV. Within 1.5 eV of the Fermi level it is lowest (0.33) at +0.10 eV."]}, "run_times": {"this_property": ["Our DFT code, r²SCAN single point with density of states (8 atoms, 7×7×7 k-mesh, 13×13×13 k-mesh for the density of states): 70 s on 4 vCPUs (AMD EPYC)."]}}